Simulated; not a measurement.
{"formula": "YPd5Ga2", "space_group": "Immm", "property": "electric field gradients and quadrupole couplings", "method": {"name": "r²SCAN", "program": "our DFT code", "known_error": "In our tests on 74 crystals, 83 quadrupole couplings of various elements lay typically 10% from the measured ones, and within 25% four times in five, though small ones can be far off."}, "notes": ["The gradients are for atoms at rest. Vzz is the tensor's principal value of largest size. A coupling is the size of eQVzz/h, for the isotope's tabulated quadrupole moment Q (Stone, IAEA, INDC(NDS)-0833, 2021). A site's number counts its element's sites in the structure's order."], "caution": "Some of these results are doubtful; see the notes after them.", "values": {"sites": {"Y": {"Vzz_1e21_V_per_m2": 5.45, "asymmetry": 0.94}, "Pd1": {"Vzz_1e21_V_per_m2": -4.16, "asymmetry": 0.52, "isotope": "105Pd", "quadrupole_coupling_size_MHz": 66.4, "highest_NQR_line_MHz": 19.0}, "Pd2": {"Vzz_1e21_V_per_m2": -3.9, "asymmetry": 0.75, "isotope": "105Pd", "quadrupole_coupling_size_MHz": 62.2, "highest_NQR_line_MHz": 17.1}, "Ga": {"Vzz_1e21_V_per_m2": 5.39, "asymmetry": 0.43, "Vzz_axis": "along a", "isotope": "69Ga", "quadrupole_coupling_size_MHz": 22.3, "highest_NQR_line_MHz": 11.5}}}, "structure": {"cell": {"a": 3.825, "b": 7.026, "c": 10.143}, "sites": [["Y", "2a", 0, 0, 0], ["Pd", "2d", 0.5, 0, 0.5], ["Pd", "8l", 0, 0.2018, 0.3605], ["Ga", "4j", 0.5, 0, 0.2578]], "relaxed_in": "r²SCAN", "starting_structure": "a calculated one from the Alexandria database"}, "ground_state": {"method": "r²SCAN", "program": "our DFT code", "energy_above_hull_meV_per_atom": 95, "magnetic_order": "none"}, "notes_on_the_results": {"notes": ["By Löwdin's projections, Ga's p orbital along the axis of Vzz holds 0.68 electrons, and the two across it 0.79 each on average. These counts move charge from anions to cations, so they compare only between sites with like neighbours, and to about 0.03 electron. In our tests an imbalance of under 0.2 electron followed the gradient poorly.", "The gradient at Pd1 and Pd2 is what is left of large parts that cancel. In our repeats of gradients over 0.3 × 10²¹ V/m² that passed our other checks, our DFT code's and VASP's sizes differed by over a quarter at 3 of 36 sites of Pd and 12 of 55 of Pt.", "At Y, Pd1 and Pd2, a coarser mesh of k-points may change the gradient by up to a quarter, or by 0.04 × 10²¹ V/m² where it is small.", "Where the asymmetry is near 1, Vzz's sign and axis say little.", "The remaining notes are on the crystal's structure and ground state.", "Another structure of this formula, one built by analogy with a form of YPd₅Al₂, in space group I4/mmm, lies 85 meV per atom below the crystal."]}, "run_times": {"this_property": ["Our DFT code, r²SCAN single point with electric field gradients, 2 runs (8 atoms): 23 s (1,600 k-points) and 56 s (3,024 k-points) on 16 vCPUs (Intel Xeon).", "Our DFT code, r²SCAN single point (8 atoms, 675 k-points): 48 s on 4 vCPUs (Intel Xeon).", "Together these used 24 vCPU-minutes."]}}